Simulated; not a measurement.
{"formula": "Ba2ZnWO6", "space_group": "Fm-3m", "property": "a U for most anions' p and metals' d shells, and the gap", "method": {"name": "ACBN0, starting from the crystal as relaxed in r²SCAN", "program": "Octopus 16.4; Quantum ESPRESSO 7.5", "run_in": "PBEsol+U by ACBN0", "as_run": ["Octopus calculated a U, less its J, for each shell below, from its own orbitals and occupations by ACBN0, self-consistently in PBEsol, without spin or spin–orbit coupling and with no atom moved."], "by_quantity": ["band gap: PBEsol with ACBN0's U's"], "in_general": "ACBN0 gives most anions' p shells and most metals' filled or filling d shells a U, from their Hartree–Fock energy, self-consistently in PBEsol without spin–orbit coupling. Its orbitals aren't orthogonalised, which can change gaps by 1 eV. A magnet starts from its ground state's order, and its orbitals' states aren't searched. On 67 crystals, four magnetic, our tests missed measured gaps by 0.5 eV on average, and by up to 2.4. Octopus calculates the U's and the bands, and Quantum ESPRESSO checks the gap with the same U's. Our own scripts read the gaps from them."}, "notes": ["Octopus calculated a U, less its J, for each shell below, from its own orbitals and occupations by ACBN0, self-consistently in PBEsol, without spin or spin–orbit coupling and with no atom moved.", "Hubbard U: W 5d 0.79, Zn 3d 9.85 and O 2p 6.49 eV. No other shell gets one. A state counts towards a U by its share on that shell, so the U is smaller, often by half, where the shell's band mixes with another.", "The band edges were sought on the k-mesh, and at the ground state's own edges and nearest valleys."], "structure": {"cell": {"a": 8.126}, "sites": [["Ba", "8c", 0.25, 0.25, 0.25], ["Zn", "4a", 0, 0, 0], ["W", "4b", 0.5, 0.5, 0.5], ["O", "24e", 0.2627, 0, 0]], "relaxed_in": "r²SCAN", "starting_structure": "a calculated one from the Materials Project"}, "values": {"band_gap_by_ACBN0_in_eV": 3.88, "mean_U_of_the_most_electronegative_anion's_p_shell_by_ACBN0_in_eV": 6.5}, "notes_on_the_results": {"notes": ["Band gap: those U's give 3.88 eV (Quantum ESPRESSO, which checks it, gives 3.92 eV). It is indirect, and the least direct one is 3.95 eV. In plain PBEsol, on the same structure, the gap is 3.08 eV."]}, "run_times": {"this_calculation": ["Octopus, PBEsol ACBN0 self-consistent DFT+U ground state with a second run without U (10 atoms, 4×4×4 k-mesh, 34×34×34 real-space grid): 17 min on 16 vCPUs (Intel Xeon)."]}}